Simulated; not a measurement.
{"formula": "Ni6SnSe2", "space_group": "I4mm", "property": "magnetic ground state among collinear orders", "method": {"name": "r²SCAN", "program": "dft", "known_error": "On metals of V to Ni other than oxides and halides in our tests, it told rightly whether a magnet has a net moment or is an antiferromagnet in 82 of 96, made strong magnets' net moments 14% too large on average, and gave moments to 13 of 22 that have no magnetic order. Its competing phases and elements may have used any of our builds. Put on one zero, their energies agreed within 0.13 meV per atom in nine of ten, but about one magnetic run in fifty ended in another state."}, "notes": ["The moments are spins alone, and a site's is that within a sphere whose radius is about 0.4 of its atom's shortest bond.", "A label such as Ni1 counts that element's sites, in the structure's order.", "The values with spin–orbit coupling rest on a further run, with no atom moved and the spins started along c. All the others leave it out.", "The polarisation is averaged over about 0.1 eV.", "Moments that are too large can reverse the polarisation's sign, as they do in iron.", "In our tests r²SCAN made most magnetic metals' net moments too large, a few by over half. A weak moment can be several times too large, and even a large one may not be real."], "caution": "Some of these results are doubtful; see the notes after them.", "values": {"magnetic_order": "ferrimagnetic", "kind_of_order_is_decided_in_this_method": false, "net_moment_μB_per_formula_unit": 0.16, "magnetisation_T": 0.015, "site_moments_μB": {"Ni1": -0.04, "Ni2": [0.33, -0.26], "Ni3": 0.18, "Ni4": -0.1}, "spin_polarisation_at_fermi_level_percent": 23, "with_spin_orbit": {"sizes_of_spin_moments_μB": {"Ni": {"from": 0.04, "to": 0.33}}, "net_spin_moment_μB_per_formula_unit": 0.11}, "without_it_on_the_same_k_points": {"sizes_of_spin_moments_μB": {"Ni": {"from": 0.04, "to": 0.34}}, "net_spin_moment_μB_per_formula_unit": 0.11}, "list_of_orders": [{"order": "the ground state's order (spins opposed in half of the Ni2–Ni2 pairs at 3.67 Å, half of the Ni2–Ni3 pairs at 4.12 Å and all of the Ni2–Ni2 pairs at 5.19 Å)", "energy_meV_per_magnetic_atom": -0.6}, {"order": "spins opposed in half of the Ni2–Ni3 pairs at 4.12 Å and all of the Ni2–Ni2 pairs at 5.19 Å (0.2 μB on only 5/6 of the Ni)", "energy_meV_per_magnetic_atom": -0.3}, {"order": "parallel spins on Ni3 with Ni4 opposed (0.2 μB on only 2/3 of the Ni)", "energy_meV_per_magnetic_atom": 0}]}, "structure": {"cell": {"a": 3.666, "c": 18.564}, "sites": [["Ni", "2a", 0, 0, 0], ["Ni", "2a", 0, 0, 0.2988], ["Ni", "4b", 0, 0.5, 0.0999], ["Ni", "4b", 0, 0.5, 0.3987], ["Sn", "2a", 0, 0, 0.4986], ["Se", "2a", 0, 0, 0.176], ["Se", "2a", 0, 0, 0.8156]], "relaxed_in": "r²SCAN", "starting_structure": "a calculated one from the Materials Project"}, "ground_state": {"method": "r²SCAN", "program": "dft", "energy_above_hull_meV_per_atom": 48}, "notes_on_the_results": {"notes": ["By their coarse meshes of k-points, the list's energies can be several meV off.", "The magnetic order is undecided, since the lowest states are too close to rank with confidence. The values are for one of them. Spins are parallel out to 2.59 Å, and opposed in half of the Ni2–Ni2 pairs at 3.67 Å and in none of the Ni3–Ni3 pairs at 3.67 Å. The pairs that Se bridges at over 140° are Ni–Se–Ni at 5.19 Å (166°), all opposed. DFT often gives a metal weak moments that the real one lacks, so this one's may not be real.", "This is the lowest state found from ten collinear starts. The list's distances and energies, per magnetic atom, are from rougher runs with fewer k-points, on the structure relaxed from parallel spins. With the full k-points, and relaxed only where that promised a gain, this state lies 0.5 meV per magnetic atom below the state whose large Ni spins are parallel. Relaxing this order promised next to no gain, so its structure is the one to which the parallel start relaxed. The list leaves out further states, from +1.5 up. The atoms that count as magnetic here are half of the Ni."]}}